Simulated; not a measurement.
{"fragment": "SiH", "formula": "SiH", "face": "Rh(111)", "about": "Part of a network of reactions for the thermal atomic layer deposition of Rh on itself. The slab was cut from the crystal at rev-vdW-DF2's lattice (a = 3.811 Å), and is 6.6 Å thick, with its lowest 50% of atoms held. In rev-vdW-DF2's tests of this slab with Cl, CO and an adatom, a finer k-mesh than the energies' moved an energy of adsorption by up to 0.01 eV (0.6%), a wider cell (where the site was the same) by 0.04 eV (2.1%), and more held layers by 0.06 eV (3.0%), where the percentages are of those energies' mean size. The clean slab has no moment in rev-vdW-DF2, but r²SCAN+rVV10 has a magnetic state that is 3 meV an atom lower, which isn't used.", "method": "Plane-wave PAW DFT. rev-vdW-DF2 made the structures and vibrations, from starts that learned potentials proposed, and r²SCAN+rVV10, optB88-vdW and RPBE are single points on those structures. optB88-vdW is close kin to rev-vdW-DF2, so their agreement shows little, and RPBE has no dispersion, so it binds large fragments too weakly. A star marks what is adsorbed. Each fragment is alone in its cell on a clean face, where a film that grows is crowded and rough. Energies are electronic, with no zero-point energy unless they say so. The slab is Rh64, with its lowest 32 atoms held, in a cell of 1.01 nm² by 22.5 Å, with a dipole correction. Its k-mesh is 2×2 shifted for structures and 3×3 shifted for energies, which are extrapolated from a Gaussian smearing of 0.2 eV. Each energy had a search for lower electronic states. rev-vdW-DF2's also tested for a magnet, and the other methods have spin only where it found one. Free molecules and solids were relaxed in rev-vdW-DF2 too, in cells and meshes of their own, and each method has one cutoff for them and the slab. Atoms count as bonded within 1.22 times the sum of their covalent radii plus 0.1 Å, and hollows of different stacking aren't told apart. Wavenumbers are with the slab held still, so by the reduced mass the stretch of a bond to one of its atoms is too low, by up to about half where that atom is much the lighter.", "search": "The learned potential PET-MAD relaxed 32 starts, which were made by docking it at random sites. It then tried 16 changes to the lowest. Another learned potential relaxed 48 more starts. DFT relaxed 2 of the proposed structures.", "known_errors": ["Against 9 binding energies of H, O and small molecules on Ru, Rh and Ir, derived from measurements, the mean absolute error was 0.33 eV (29% of the mean size) in rev-vdW-DF2, 0.49 (43%) in r²SCAN+rVV10, 0.33 (29%) in optB88-vdW and 0.29 (25%) in RPBE. In rev-vdW-DF2, all of them were too strong. RPBE's error is mostly that of NH₃ and two alkanes, which it binds too weakly or not at all. In rev-vdW-DF2, 7 differences between them of over 0.2 eV (0.61 on average) were 25% off, and 100% had the right sign. So rev-vdW-DF2 missed our pass mark (0.2 eV and 25%, with differences under 50% off and 85% right in sign). Trends between faces are barely tested. No measured case had a halogen, a precursor or a large ligand, or was on Mo or a compound.", "A random 75 early fragments were searched again, about three times as hard and from another seed. In rev-vdW-DF2 that found a state over 0.1 eV lower (3% of a mean formation energy) in 6 of them, by at most 0.8 eV. The larger ones among them had had about 50 to 65 starts on PET-MAD, where later ones have 112."], "first_starts_that_became_something_else_on_PET-MAD": {"H* + Si*": 20}, "formation_energy_eV": {"reaction": "SiH4(g) → SiH* + 1.5 H2(g)", "rev-vdW-DF2": -1.85, "r²SCAN+rVV10": -2.01, "optB88-vdW": -1.73, "RPBE": -1.4, "range": "0.61 eV, 35% of their mean size (0.28 eV without RPBE)", "signs": "agree"}, "in_rev-vdW-DF2": {"bonded": "Si to 3 Rh", "bonds_to_the_slab_Å": {"Si1–Rh(s)": [2.3, 2.3, 2.3]}, "own_bonds_Å": {"Si1–H2": 1.5}, "bader_charge_e": 0.89, "bader_charges_e": {"Si1": 1.49, "H2": -0.6}, "work_function_eV": {"clean": 5.43, "with_it": 5.24}, "d_band_centre_of_the_bonded_atoms_when_clean_eV": -1.77, "largest_move_of_a_slab_atom_Å": 0.11, "wavenumbers_cm-1": "211 215 381 464 467 2091", "poses_and_their_eV_above_it_on_the_structures_mesh": [["Si to 3 Rh", 0.0], ["Si to 3 Rh", 0.07]], "structure_Å": "Si1 0.00 0.00 1.68; H2 0.00 0.00 3.19; Rh(s) -1.42 -0.81 0.06; Rh(s) 1.41 -0.82 0.06; Rh(s) -0.01 1.64 0.06"}, "run_times": ["a search for a fragment's poses with the learned potential PET-MAD (66 atoms): 64 s on 16 vCPUs (AMD EPYC).", "relaxations with a learned potential, and not DFT (66 atoms): 6 s on one shared H100.", "rev-vdW-DF2 relaxation of a slab, 3 runs (64 to 66 atoms): 27 to 39 s each on 16 vCPUs (AMD EPYC).", "rev-vdW-DF2 single point on a slab, with a search for lower electronic states, 3 runs (64 to 66 atoms): 21 to 270 s each on 16 vCPUs (AMD EPYC).", "r²SCAN+rVV10 single point on a slab, with a search for lower electronic states, 2 runs (64 to 66 atoms): 103 to 126 s each on 16 vCPUs (AMD EPYC).", "optB88-vdW single point on a slab, with a search for lower electronic states, 2 runs (64 to 66 atoms): 36 to 43 s each on 16 vCPUs (AMD EPYC).", "RPBE single point on a slab, with a search for lower electronic states, 2 runs (64 to 66 atoms): 26 to 28 s each on 16 vCPUs (AMD EPYC).", "rev-vdW-DF2 force constants of an adsorbate by finite differences in the DFT code (66 atoms): 131 s on 16 vCPUs (AMD EPYC)."]}